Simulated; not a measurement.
{"formula": "V5Sn", "space_group": "Cmmm", "property": "relaxed structure and formation energy", "method": {"name": "r²SCAN", "program": "dft", "known_error": "On magnetic metals in our tests, it missed measured formation enthalpies by 0.08 eV per atom and volumes by 2% on average. Its competing phases and elements may have used one too. Put on one zero, their energies agreed within 0.13 meV per atom in nine of ten, but about one magnetic run in fifty ended in another state."}, "notes": ["A learned potential took the relaxation's first steps, and DFT finished it. No distortion of lower symmetry was looked for, except any that an order of spins or orbitals brings, so the crystal may be unstable against one.", "The values with spin–orbit coupling rest on a further run, with no atom moved and the spins started along c. All the others leave it out.", "The hull is built from a list of measured and predicted phases of these elements, in the same method. Most of those were relaxed by a learned potential and then loosely by DFT, which in a few left the potential's cell as it was.", "In our tests the cohesive energies of 22 transition metals missed by 0.4 eV per atom on average, and a compound carries its elements' errors in proportion.", "The states at the Fermi level are averaged over about 0.1 eV.", "A label such as V1 counts that element's sites, in the structure's order.", "The formation energy is relative to bcc V and grey Sn.", "Our list of phases has no other structure of this formula, so none was compared.", "r²SCAN puts grey tin, the reference for Sn, about 0.1 eV per atom too far below white tin, the metal (against the real difference in Mehl et al., arXiv:2010.07168). So a metal's formation energy can be about 0.1 eV too high for each Sn atom, as our fit to measured intermetallics also finds, with a wide scatter. That changes its energy above the hull only where elemental Sn is a competing phase."], "caution": "Some of these results are doubtful; see the notes after them.", "values": {"formation_energy_eV_per_atom": -0.061, "energy_above_hull_meV_per_atom": 37, "cohesive_energy_eV_per_atom": 4.5, "band_gap_eV": 0.0, "states_at_fermi_level_per_eV_per_atom": 0.92, "unenhanced_sommerfeld_coefficient_mJ_per_K2_per_mol_of_atoms": 2.17, "density_g_per_cm3": 7.06, "volume_Å3_per_atom": 14.63, "magnetic_order": "antiferromagnetic", "kind_of_order_is_decided_in_this_method": true, "net_moment_μB_per_formula_unit": 0.0, "formation_energy_with_spin_orbit_eV_per_atom": -0.061, "band_gap_with_spin_orbit_eV": 0.0, "states_at_fermi_level_with_spin_orbit_per_eV_per_atom": 0.92, "dimensions_of_bonding": 3, "is_polar": false, "nearest_neighbours_Å": {"V–V": 2.53, "V–Sn": 2.7}, "neighbours": {"V1": "10 V (4 at 2.60, 4 at 3.16 and 2 at 3.19 Å) and 4 Sn at 2.70 Å", "V2": "12 V (8 at 2.53 to 2.79 and 4 at 3.16 to 3.19 Å) and 2 Sn at 2.79 Å", "V3": "12 V (8 at 2.53 to 2.71 and 4 at 3.09 to 3.19 Å) and 2 Sn at 3.00 Å", "Sn": "12 V (4 at 2.70, 4 at 2.79 and 4 at 3.00 Å) and 2 Sn at 3.19 Å"}, "lowest_mixture_of_other_formulas": [{"formula": "V3Sn", "space_group": "Pm-3n", "share_of_atoms": 0.667, "formation_energy_eV_per_atom": -0.147, "structure_is_from": "the Materials Project"}, {"formula": "V", "share_of_atoms": 0.333}], "energy_above_that_mixture_meV_per_atom": 37}, "structure": {"cell": {"a": 4.355, "b": 12.629, "c": 3.191}, "sites": [["V", "2a", 0, 0, 0], ["V", "4i", 0, 0.319, 0], ["V", "4j", 0, 0.163, 0.5], ["Sn", "2c", 0.5, 0, 0.5]], "relaxed_in": "r²SCAN", "before_relaxation": {"source": "a calculated one from the Alexandria database", "space_group": "Cmmm", "cell": {"a": 4.382, "b": 12.586, "c": 3.198}, "sites": [["V", "2a", 0, 0, 0], ["V", "4i", 0, 0.317, 0], ["V", "4j", 0, 0.163, 0.5], ["Sn", "2c", 0.5, 0, 0.5]]}}, "notes_on_the_results": {"notes": ["The relaxed crystal is itself among the listed phases, one from Alexandria.", "DFT often gives a metal weak moments that the real one lacks, so this one's may not be real."]}, "run_times": {"relaxation_and_ground_state": ["The learned potential PET-OMat, first guess at the structure, which DFT may not use (6 atoms): 7 s on 4 vCPUs (Intel Xeon).", "r²SCAN single point, 8 runs (6 atoms, spin-polarised): from 20 s (96 k-points) to 3.9 min (480 k-points, light settings) on 4 vCPUs (AMD EPYC), summing to 13 min.", "r²SCAN single point, 2 runs (12 atoms, 240 k-points, spin-polarised, light settings): 98 s to 2.5 min each on 16 vCPUs (AMD EPYC).", "r²SCAN relaxation, 2 runs (spin-polarised, 7 steps): 15 s (6 atoms, 432 k-points) and 23 s (12 atoms, 240 k-points) on 16 vCPUs (AMD EPYC).", "r²SCAN single point, 12 runs: from 6 s (6 atoms, 480 k-points, light settings) to 38 s (12 atoms, 240 k-points, spin-polarised, light settings) on 4 vCPUs (AMD EPYC), summing to 4.7 min.", "r²SCAN single point, 12 runs (12 atoms, spin-polarised): from 9 s (240 k-points, light settings) to 22 s (288 k-points, light settings) on 16 vCPUs (AMD EPYC), summing to 2.8 min.", "r²SCAN single point with band energies (12 atoms, 480 k-points, bands at 210 k-points, spin-polarised): 29 s on 16 vCPUs (AMD EPYC).", "r²SCAN single point with density of states (12 atoms, 135 k-points, 1,080-point k-mesh for the density of states, spin-polarised): 16 s on 16 vCPUs (AMD EPYC).", "r²SCAN+SOC single point with density of states (12 atoms, 135 k-points, 1,080-point k-mesh for the density of states): 3.7 min on 16 vCPUs (AMD EPYC).", "Together these used 4.4 vCPU-hours."]}}